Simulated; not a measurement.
{"formula": "NaFeIO6", "space_group": "P312", "property": "relaxed structure and formation energy", "method": {"name": "r²SCAN", "program": "dft", "known_error": "On oxides and halides in our tests, it missed measured formation enthalpies by 0.07 eV per atom and volumes by 1% on average. Its competing phases and elements may have used any of our builds. Put on one zero, their energies agreed within 0.13 meV per atom in nine of ten, but about one magnetic run in fifty ended in another state."}, "notes": ["The values with spin–orbit coupling rest on a further run, with no atom moved and the spins started along c. All the others leave it out.", "The hull is built from a list of measured and predicted phases of these elements, in the same method. Most of those were relaxed by a learned potential and then loosely by DFT, which in a few left the potential's cell as it was.", "In our tests the cohesive energies of 22 transition metals missed by 0.4 eV per atom on average, and a compound carries its elements' errors in proportion.", "Our list of phases has no other structure of this formula, so none was compared.", "r²SCAN can choose the wrong magnetic order, or give one to a crystal that really has none."], "caution": "Some of these results are doubtful; see the notes after them.", "values": {"formation_energy_eV_per_atom": -0.995, "energy_above_hull_meV_per_atom": 13, "cohesive_energy_eV_per_atom": 3.67, "band_gap_eV": 0.73, "gap_is_direct": false, "least_direct_gap_eV": 0.77, "density_g_per_cm3": 4.51, "volume_Å3_per_atom": 12.33, "magnetic_order": "ferromagnetic", "net_moment_μB_per_formula_unit": 2.0, "formation_energy_with_spin_orbit_eV_per_atom": -0.985, "band_gap_with_spin_orbit_eV": 0.69, "dimensions_of_bonding": 3, "is_polar": false, "nearest_neighbours_Å": {"Fe–O": 1.88, "I–O": 1.89, "Na–O": 2.43}, "neighbours": {"Na": "6 O at 2.43 Å [NaO₆ octahedron, angles 85 to 95°]", "Fe": "6 O at 1.88 Å [FeO₆ octahedron, angles 81 to 98°]", "I": "6 O at 1.89 Å [IO₆ octahedron, angles 80 to 98°]", "O": "1 Fe at 1.88 Å, 1 I at 1.89 Å (Fe–O–I 100°) and 1 Na at 2.43 Å"}, "shortest_distances_of_other_pairs_Å": {"Na–Fe": 3.86}, "lowest_mixture_of_other_formulas": [{"formula": "NaIO3", "space_group": "Pnma", "share_of_atoms": 0.556, "formation_energy_eV_per_atom": -0.956, "structure_is_from": "the Materials Project"}, {"formula": "FeO2", "space_group": "P4_2/mnm", "share_of_atoms": 0.333, "formation_energy_eV_per_atom": -1.422, "structure_is_from": "our own calculations"}, {"formula": "O2", "space_group": "C2/m", "share_of_atoms": 0.111, "formation_energy_eV_per_atom": -0.028, "structure_is_from": "the Materials Project"}], "energy_above_that_mixture_meV_per_atom": 13}, "structure": {"cell": {"a": 4.985, "c": 5.159}, "sites": [["Na", "1a", 0, 0, 0], ["Fe", "1d", "1/3", "2/3", 0.5], ["I", "1f", "2/3", "1/3", 0.5], ["O", "6l", 0.3785, -0.0026, 0.7052]], "relaxed_in": "r²SCAN", "before_relaxation": {"source": "a calculated one, made by putting other elements into a structure from the Materials Project or the Crystallography Open Database and relaxing it with the learned potential PET-OMat", "space_group": "P312", "cell": {"a": 5.15, "c": 5.305}, "sites": [["Na", "1a", 0, 0, 0], ["Fe", "1d", "1/3", "2/3", 0.5], ["I", "1f", "2/3", "1/3", 0.5], ["O", "6l", 0.3833, 0.0112, 0.7038]]}}, "notes_on_the_results": {"notes": ["A learned potential took the first steps in at least one of the crystal's relaxations, and DFT finished the one that gave this structure. The crystal may be unstable against a distortion of lower symmetry.", "Another state ties with parallel spins, which are shown by convention.", "Through its 6 O, Na shares corners with 6 Fe and 6 I. Through its 6 O, Fe shares edges with 3 I, and corners with 6 Na. Through its 6 O, I shares edges with 3 Fe, and corners with 6 Na.", "The formation energy is relative to bcc Na, ferromagnetic bcc Fe, solid I₂ and O₂ molecules.", "The magnetic order is undecided, since the lowest states are too close to rank with confidence.", "The band gap is indirect, from a point near k = (0.33, 0.33, 0.36) to L. Both edges of the gap belong to the minority spin. The least direct gap within one spin lies at a point near k = (0.34, 0.32, 0.44). Here k is in the reciprocal axes of the conventional cell.", "Without a U, the gap in r²SCAN of a compound with moments on an open d shell can be several times too narrow.", "The search for the ground state also went on from the structure and moments of another calculation of this crystal, which had ended lower than its usual starts, and whose times aren't counted here. That calculation began from the same starting structure."]}, "run_times": {"relaxation_and_ground_state": ["r²SCAN single point, 10 runs: from 9 s (9 atoms, 5×5×5 k-mesh, spin-polarised, light settings) to 25 s (9 atoms, 10×10×10 k-mesh) on 4 vCPUs (Intel Xeon), summing to 2.6 min.", "r²SCAN single point, 10 runs (spin-polarised): from 8 s (18 atoms, 96 k-points, light settings) to 2.3 min (36 atoms, 360 k-points) on 16 vCPUs (Intel Xeon), summing to 5.0 min.", "r²SCAN relaxation, 5 runs: from 12 s (9 atoms, 375 k-points, 8 steps) to 5.9 min (36 atoms, 360 k-points, spin-polarised, 9 steps) on 16 vCPUs, summing to 9.4 min.", "r²SCAN single point, 9 runs (spin-polarised): from 16 s (9 atoms, 6×6×6 k-mesh, light settings) to 2.2 min (18 atoms, 256 k-points) on 4 vCPUs (Intel Xeon), summing to 8.6 min.", "r²SCAN relaxation (9 atoms, 6×6×6 k-mesh, spin-polarised, 2 steps): 32 s on 4 vCPUs (Intel Xeon).", "r²SCAN relaxation (18 atoms, 192 k-points, spin-polarised, 11 steps): 51 s on 16 vCPUs (Intel Xeon).", "r²SCAN single point with band energies, 4 runs (9 atoms, spin-polarised): from 18 s (5×5×5 k-mesh, bands at 16 k-points) to 62 s (448 k-points, bands at 142 k-points) on 4 vCPUs (Intel Xeon), summing to 2.3 min.", "r²SCAN+SOC single point with band energies (9 atoms, 5×5×5 k-mesh, bands at 16 k-points): 83 s on 4 vCPUs (Intel Xeon).", "Together these used 5.1 vCPU-hours."]}}